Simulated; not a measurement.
{"formula": "InAl5", "space_group": "C2/m", "property": "electric field gradients and quadrupole couplings", "method": {"name": "r²SCAN", "program": "dft", "known_error": "In our tests on 74 crystals, 83 quadrupole couplings of various elements lay typically 10% from the measured ones, and within 25% four times in five, though small ones can be far off."}, "notes": ["The gradients are for atoms at rest. Vzz is the tensor's principal value of largest size. A coupling is the size of eQVzz/h, for the isotope's tabulated quadrupole moment Q (Stone, IAEA, INDC(NDS)-0833, 2021). A site's number counts its element's sites in the structure's order.", "Spin–orbit coupling is left out, which can move the gradients at and beside In. In our tests it moved some heavy elements' by next to nothing, and Bi's in Bi₂Se₃ by over half."], "caution": "Some of these results are doubtful; see the notes after them.", "values": {"sites": {"In": {"Vzz_1e21_V_per_m2": -2.39, "asymmetry": 0.08, "isotope": "115In", "quadrupole_coupling_size_MHz": 44.6, "highest_NQR_line_MHz": 7.43}, "Al1": {"Vzz_1e21_V_per_m2": -0.36, "asymmetry": 0.26, "Vzz_axis": "at 31° to its shortest bond (to Al)", "isotope": "27Al", "quadrupole_coupling_size_MHz": 1.26, "highest_NQR_line_MHz": 0.374}, "Al2": {"Vzz_1e21_V_per_m2": 0.59, "asymmetry": 0.91, "Vzz_axis": "at 31° to its shortest bond (to Al)", "isotope": "27Al", "quadrupole_coupling_size_MHz": 2.1, "highest_NQR_line_MHz": 0.564}, "Al3": {"Vzz_1e21_V_per_m2": 0.44, "asymmetry": 0.56, "Vzz_axis": "at 59° to its shortest bond (to Al)", "isotope": "27Al", "quadrupole_coupling_size_MHz": 1.56, "highest_NQR_line_MHz": 0.444}}}, "structure": {"cell": {"a": 9.448, "b": 2.909, "c": 8.383, "beta": 112.95}, "sites": [["In", "2a", 0, 0, 0], ["Al", "2c", 0, 0, 0.5], ["Al", "4i", 0.3293, 0, 0.6512], ["Al", "4i", 0.3365, 0, 0.1898]], "relaxed_in": "r²SCAN", "starting_structure": "a calculated one from the Alexandria database"}, "ground_state": {"method": "r²SCAN", "program": "dft", "energy_above_hull_meV_per_atom": 115, "magnetic_order": "none"}, "notes_on_the_results": {"notes": ["At Al1, a coarser mesh of k-points changes the gradient by 7%.", "At Al3, a coarser mesh of k-points changes the gradient by 5%.", "By Löwdin's projections, Al1's p orbital along the axis of Vzz holds 0.68 electrons, and the two across it 0.67 each on average; Al2's p orbital along the axis of Vzz holds 0.65 electrons, and the two across it 0.68 each on average; Al3's p orbital along the axis of Vzz holds 0.65 electrons, and the two across it 0.66 each on average. These counts move charge from anions to cations, so they compare only between sites with like neighbours, and to about 0.03 electron. In our tests an imbalance of under 0.2 electron followed the gradient poorly.", "At In, a coarser mesh of k-points may change the gradient by up to a quarter, or by 0.04 × 10²¹ V/m² where it is small.", "Where the asymmetry is near 1, Vzz's sign and axis say little."]}, "run_times": {"this_property": ["r²SCAN single point with electric field gradients, 2 runs (6 atoms): 6 s (3,780 k-points) and 8 s (1,800 k-points) on 16 vCPUs.", "r²SCAN single point (6 atoms, 800 k-points): 25 s on 4 vCPUs (Intel Xeon).", "Together these used 5.4 vCPU-minutes."]}}